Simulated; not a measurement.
{"formula": "KAsTeO6", "space_group": "P312", "property": "relaxed structure and formation energy", "method": {"name": "r²SCAN", "program": "dft", "known_error": "On oxides and halides in our tests, it missed measured formation enthalpies by 0.07 eV per atom and volumes by 1% on average. Its competing phases and elements may have used any of our builds. Put on one zero, their energies agreed within 0.13 meV per atom in nine of ten, but about one magnetic run in fifty ended in another state."}, "notes": ["A learned potential took the relaxation's first steps, and DFT finished it. No distortion of lower symmetry was looked for, except any that an order of spins or orbitals brings, so the crystal may be unstable against one.", "The values with spin–orbit coupling rest on a further run, with no atom moved. All the others leave it out.", "The hull is built from a list of measured and predicted phases of these elements, in the same method. Most of those were relaxed by a learned potential and then loosely by DFT, which in a few left the potential's cell as it was.", "Our list of phases has no other structure of this formula, so none was compared.", "The gap in r²SCAN is typically 20 to 30% too narrow, by our tests."], "values": {"formation_energy_eV_per_atom": -1.409, "energy_above_hull_meV_per_atom": 0, "cohesive_energy_eV_per_atom": 3.97, "band_gap_eV": 3.77, "gap_is_direct": false, "least_direct_gap_eV": 3.96, "density_g_per_cm3": 4.25, "volume_Å3_per_atom": 14.65, "magnetic_order": "none", "formation_energy_with_spin_orbit_eV_per_atom": -1.401, "band_gap_with_spin_orbit_eV": 3.78, "least_direct_gap_with_spin_orbit_eV": 3.96, "dimensions_of_bonding": 3, "is_polar": false, "nearest_neighbours_Å": {"As–O": 1.85, "Te–O": 1.94, "K–O": 2.74}, "neighbours": {"K": "6 O at 2.74 Å", "As": "6 O at 1.85 Å [AsO₆ octahedron, angles 82 to 98°]", "Te": "6 O at 1.94 Å [TeO₆ octahedron, angles 78 to 98°]", "O": "1 As at 1.85 Å, 1 Te at 1.94 Å (As–O–Te 100°) and 1 K at 2.74 Å"}, "lowest_mixture_of_other_formulas": [{"formula": "KAsO3", "space_group": "Pbcn", "share_of_atoms": 0.556, "formation_energy_eV_per_atom": -1.671, "structure_is_from": "the Materials Project"}, {"formula": "TeO3", "space_group": "R-3c", "share_of_atoms": 0.444, "formation_energy_eV_per_atom": -0.932, "structure_is_from": "the Materials Project"}], "energy_above_that_mixture_meV_per_atom": -67}, "structure": {"cell": {"a": 5.017, "c": 6.048}, "sites": [["K", "1a", 0, 0, 0], ["As", "1d", "1/3", "2/3", 0.5], ["Te", "1f", "2/3", "1/3", 0.5], ["O", "6l", 0.0132, 0.3881, 0.6758]], "relaxed_in": "r²SCAN", "before_relaxation": {"source": "a calculated one from the Alexandria database", "space_group": "P312", "cell": {"a": 5.096, "c": 6.129}, "sites": [["K", "1a", 0, 0, 0], ["As", "1d", "1/3", "2/3", 0.5], ["Te", "1f", "2/3", "1/3", 0.5], ["O", "6l", 0.0125, 0.3896, 0.6775]]}}, "notes_on_the_results": {"notes": ["Through its 6 O, As shares edges with 3 Te. Through its 6 O, Te shares edges with 3 As. That count leaves out K.", "The formation energy is relative to bcc K, black As (not its usual form), trigonal Te and O₂ molecules.", "The relaxed crystal is itself among the listed phases, one from Alexandria.", "No moments survive from a start with parallel spins.", "The band gap is indirect, from a point near k = (0.67, −0.33, 0.33) to Γ. The least direct gap lies at Γ. Here k is in the reciprocal axes of the conventional cell."]}, "run_times": {"relaxation_and_ground_state": ["The learned potential PET-MAD, first guess at the structure, which DFT may not use (9 atoms): 11 s on 4 vCPUs (Intel Xeon).", "r²SCAN single point, 3 runs (9 atoms): from 6 s (4×4×4 k-mesh) to 10 s (294 k-points) on 4 vCPUs, summing to 24 s.", "r²SCAN relaxation (9 atoms, 81 k-points, 6 steps): 11 s on 4 vCPUs (AMD EPYC).", "r²SCAN single point with band energies, 2 runs (9 atoms, 81 k-points): 5 s (bands at 15 k-points) and 8 s (bands at 67 k-points) on 4 vCPUs (AMD EPYC).", "r²SCAN+SOC single point with band energies (9 atoms, 4×4×4 k-mesh, bands at 10 k-points): 17 s on 4 vCPUs (Intel Xeon).", "Together these used 5.1 vCPU-minutes."]}}